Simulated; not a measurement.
{"formula": "Zn2Ni9O13", "space_group": "C2/m", "property": "Bader charges", "method": {"name": "r²SCAN+U (U = 2.4 eV on Ni), with Bader's analysis of the density", "program": "our DFT code", "known_error": "In our tests on over 100 crystals, our DFT code's and VASP's mean charges of an element differed by 0.01 e in the median, and by about 0.3 e at most, in perchlorates, where our DFT code's match a calculation with all the electrons."}, "notes": ["Sites are numbered by element in the order of the structure's list, and are given only where an element's atoms differ by 0.05 e or more.", "A Bader charge is not an oxidation state: in a salt it's usually smaller, and in an alloy it also counts how the atoms share the space.", "Our own script averages the atoms' charges, and gives any maximum of the density on a bond between two like atoms of a non-metal or metalloid to those atoms.", "Electrons between the atoms, as in an electride, count as an atom's unless the density has a maximum there.", "The remaining notes are on the crystal's structure and ground state.", "r²SCAN+U can choose the wrong magnetic order, or give one to a crystal that really has none."], "caution": "The crystal's structure or ground state is in some doubt; see the notes after the results.", "structure": {"cell": {"a": 9.662, "b": 2.872, "c": 16.217, "beta": 98.6}, "sites": [["Zn", "4i", 0.2821, 0, 0.2683], ["Ni", "2a", 0, 0, 0], ["Ni", "4i", 0.1472, 0, 0.5401], ["Ni", "4i", 0.2519, 0, 0.9181], ["Ni", "4i", 0.4382, 0, 0.6251], ["Ni", "4i", 0.4965, 0, 0.8352], ["O", "2d", 0, 0.5, 0.5], ["O", "4i", 0.0879, 0, 0.6442], ["O", "4i", 0.1085, 0, 0.107], ["O", "4i", 0.1299, 0, 0.8086], ["O", "4i", 0.2063, 0, 0.4322], ["O", "4i", 0.3633, 0, 0.7304], ["O", "4i", 0.3758, 0, 0.0376]], "relaxed_in": "r²SCAN+U (U = 2.4 eV on Ni)", "starting_structure": "a calculated one from the Materials Project"}, "values": {"mean_charges_e": {"Zn": 1.39, "Ni": 1.36, "O": -1.15}, "charges_of_unlike_sites_e": {"Ni1": 1.41, "Ni2": 1.41, "Ni3": 1.31, "Ni4": 1.34, "Ni5": 1.35, "O1": -1.19, "O2": -1.1, "O3": -1.15, "O4": -1.17, "O5": -1.14, "O6": -1.12, "O7": -1.22}, "mean_basin_volumes_Å3": {"Zn": 8.8, "Ni": 8.0, "O": 10.2}}, "ground_state": {"method": "r²SCAN+U", "program": "our DFT code", "energy_above_hull_meV_per_atom": 91, "magnetic_order": "ferrimagnetic", "kind_of_order_is_decided_in_this_method": false}, "notes_on_the_results": {"notes": ["The remaining notes are on the crystal's structure and ground state.", "The magnetic order is undecided, since the runs disagree on how the lowest states rank.", "In its magnetic order, a distortion shifts atoms by up to 0.01 Å, which is averaged out in the structure that is given.", "The crystal comes out as a metal with its U, which suits insulators: a U favours moments, and an order of charges or orbitals that would open a gap can be missed."]}, "run_times": {"this_property": ["Our DFT code, r²SCAN+U single point with Bader charges (24 atoms, 600 k-points, spin-polarised): 5.7 min on 16 vCPUs (AMD EPYC)."]}}